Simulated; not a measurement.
{"formula": "GeSiS4", "space_group": "I-4", "property": "relaxed structure and formation energy", "method": {"name": "r²SCAN", "program": "dft", "known_error": "On compounds other than oxides and halides in our tests, it missed measured formation enthalpies by 0.06 eV per atom and volumes by 1.6% on average. Its competing phases and elements may have used any of our builds. Put on one zero, their energies agreed within 0.13 meV per atom in nine of ten, but about one magnetic run in fifty ended in another state."}, "notes": ["A learned potential took the relaxation's first steps, and DFT finished it. No distortion of lower symmetry was looked for, except any that an order of spins or orbitals brings, so the crystal may be unstable against one.", "The hull is built from a list of measured and predicted phases of these elements, in the same method. Most of those were relaxed by a learned potential and then loosely by DFT, which in a few left the potential's cell as it was.", "Our list of phases has no other structure of this formula, so none was compared.", "The gap in r²SCAN is typically 20 to 30% too narrow, by our tests."], "structure": {"cell": {"a": 5.616, "c": 8.853}, "sites": [["Ge", "2a", 0, 0, 0], ["Si", "2c", 0, 0.5, 0.25], ["S", "8g", 0.223, 0.2591, 0.1288]], "relaxed_in": "r²SCAN", "before_relaxation": {"source": "a calculated one from the Alexandria database", "space_group": "I-4", "cell": {"a": 5.709, "c": 8.902}, "sites": [["Ge", "2a", 0, 0, 0], ["Si", "2c", 0, 0.5, 0.25], ["S", "8g", 0.2195, 0.2599, 0.1292]]}}, "values": {"formation_energy_eV_per_atom": -0.571, "energy_above_hull_meV_per_atom": 9, "cohesive_energy_eV_per_atom": 3.97, "band_gap_eV": 2.79, "gap_is_direct": false, "least_direct_gap_eV": 3.01, "density_g_per_cm3": 2.72, "volume_Å3_per_atom": 23.27, "magnetic_order": "none", "dimensions_of_bonding": 3, "is_polar": false, "nearest_neighbours_Å": {"Si–S": 2.13, "Ge–S": 2.23}, "neighbours": {"Ge": "4 S at 2.23 Å [GeS₄ tetrahedron, angles 105 to 119°]", "Si": "4 S at 2.13 Å [SiS₄ tetrahedron, angles 105 to 120°]", "S": "1 Si at 2.13 Å and 1 Ge at 2.23 Å (Si–S–Ge 110°)"}, "shortest_distances_of_other_pairs_Å": {"Ge–Si": 3.58}, "lowest_mixture_of_other_formulas": [{"formula": "GeS2", "space_group": "P2_1/c", "share_of_atoms": 0.5, "formation_energy_eV_per_atom": -0.402, "structure_is_from": "the Materials Project"}, {"formula": "SiS2", "space_group": "Ibam", "share_of_atoms": 0.5, "formation_energy_eV_per_atom": -0.759, "structure_is_from": "the Materials Project"}], "energy_above_that_mixture_meV_per_atom": 9}, "notes_on_the_results": {"notes": ["Through its 4 S, Ge shares corners with 4 Si. Through its 4 S, Si shares corners with 4 Ge.", "The formation energy is relative to diamond Ge, diamond Si and orthorhombic S₈.", "The relaxed crystal is itself among the listed phases, one from Alexandria.", "No moments survive from a start with parallel spins.", "The band gap is indirect, from a point near k = (0.65, 0.01, 0) to the zone-boundary point k = (0, 0, 1). The least direct gap lies at a point near k = (0.13, 0, 1). Here k is in the reciprocal axes of the conventional cell."]}, "run_times": {"relaxation_and_ground_state": ["r²SCAN single point, 2 runs (6 atoms): 7 s (4×4×4 k-mesh, spin-polarised) and 15 s (300 k-points) on 4 vCPUs (Intel Xeon).", "r²SCAN relaxation (6 atoms, 4×4×4 k-mesh, 4 steps): 8 s on 4 vCPUs (Intel Xeon Platinum 8488C).", "r²SCAN single point with band energies, 2 runs (6 atoms, 4×4×4 k-mesh): 7 s (bands at 23 k-points) and 18 s (bands at 81 k-points) on 4 vCPUs (Intel Xeon).", "Together these used 3.7 vCPU-minutes."]}}